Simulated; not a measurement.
{"step": "CHCHCCO* → CHCHC* + CO*", "face": "Rh(100)", "about": "Part of a network of reactions for the thermal atomic layer deposition of Rh on itself. The slab was cut from the crystal at rev-vdW-DF2's lattice (a = 3.811 Å), and is 7.6 Å thick, with its lowest 60% of atoms held. In rev-vdW-DF2 its surface energy is 14% above that of the lowest face that was tried, (111). In rev-vdW-DF2's tests of this slab with Cl, CO and an adatom, a finer k-mesh than the energies' moved an energy of adsorption by up to 0.01 eV (0.6%), a wider cell (where the site was the same) by 0.007 eV (0.4%), and more held layers by 0.02 eV (1.1%), where the percentages are of those energies' mean size.", "method": "Plane-wave PAW DFT in our DFT code. rev-vdW-DF2 made the structures and vibrations, from starts that learned potentials proposed, and r²SCAN+rVV10, optB88-vdW and RPBE are single points on those structures. optB88-vdW is close kin to rev-vdW-DF2, so their agreement shows little, and RPBE has no dispersion, so it binds large fragments too weakly. A star marks what is adsorbed. Each fragment is alone in its cell on a clean face, where a film that grows is crowded and rough. Energies are electronic, with no zero-point energy unless they say so. The slab is Rh80, with its lowest 48 atoms held, in a cell of 1.16 nm² by 25 Å, with a dipole correction. Its k-mesh is 2×2 shifted for structures and 3×3 for energies, which are extrapolated from a Gaussian smearing of 0.2 eV. Each energy had a search for lower electronic states. rev-vdW-DF2's also tested for a magnet, and the other methods have spin only where it found one. Wavenumbers are with the slab held still, so by the reduced mass the stretch of a bond to one of its atoms is too low, by up to about half where that atom is much the lighter. Reactants and products are each at their lowest found, and apart, from runs that aren't among those timed here. Atoms count as bonded within 1.22 times the sum of their covalent radii plus 0.1 Å, and hollows of different stacking aren't told apart.", "search": "The learned potential PET-MAD began 18 scans and 40 guesses with the bonds half made, and refined the lowest, which it also tried at 24 other places. Another learned potential climbed from 32 copies of the lowest tops. DFT tried 4 of the lowest paths, and a lower one may exist. Moves between sites and conformers are taken to be faster than the step. One calculator jumped between all these structures, which is the likely cause of any warning on its trajectory's energy.", "known_errors": ["Against 15 barriers of small molecules on Ru, Rh, Ir and NiAl, derived from measurements (three are those of functionals that match molecular beams, one of them RPBE), the mean absolute error was 0.41 eV (46% of the mean size) in rev-vdW-DF2, 0.50 (55%) in r²SCAN+rVV10, 0.35 (39%) in optB88-vdW and 0.16 (18%) in RPBE. On average rev-vdW-DF2 put the 7 from the gas 0.56 eV (77%) too low, the 5 splittings on the surface 0.29 eV (31%) too low and the 3 recombinations 0.28 eV (22%) too high. In rev-vdW-DF2, 29 differences between them of over 0.2 eV (0.87 on average) were 58% off, and 86% had the right sign. So rev-vdW-DF2 missed our pass mark (0.2 eV and 25%, with differences under 50% off and 85% right in sign). RPBE met it. Trends between faces are barely tested. No measured case had a halogen, a precursor or a large ligand, or was on Mo or a silicide.", "A random 162 steps were searched again on PET-MAD alone, about three times as hard and from another seed. In rev-vdW-DF2 its top was over 0.1 eV lower (about 14% of a typical barrier) in 24, and that much higher in 11. Only 10 of the lower ones were converged saddles that lead to the products, and those were at most 0.5 eV lower.", "As a test of the program alone, VASP made r²SCAN+rVV10 single points on the same structures for 1099 steps of smaller fragments without spin. Its barriers differed from our DFT code's by a mean 0.004 eV (0.6% of their mean size), and by at most 0.03."], "outcome": "The top is a saddle that was converged on DFT's forces, with a negative curvature along its mode. DFT relaxations from its two sides gave the structures before and after it. Those could stop at 0.05 eV/Å, so either may be a shelf and no true minimum.", "top_above_the_reactants_eV": {"rev-vdW-DF2": 0.55, "r²SCAN+rVV10": 0.51, "optB88-vdW": 0.53, "RPBE": 0.54, "range": "0.04 eV, 8% of their mean size (0.04 eV without RPBE)"}, "reaction_energy_eV": {"rev-vdW-DF2": -0.53, "r²SCAN+rVV10": -0.66, "optB88-vdW": -0.52, "RPBE": -0.62, "range": "0.14 eV, 24% of their mean size (0.14 eV without RPBE)", "signs": "agree"}, "rates": {"about": "By transition-state theory, at kT/h over the highest in free energy of the top and the two sides, with no tunnelling, diffusion or count of equivalent paths. Where two fragments meet, a constant is per site, and is to be multiplied by both coverages. The adsorbate's atoms vibrate harmonically on a rigid slab, with imaginary modes and those under 50 cm⁻¹ raised to that, which understates the entropy of what is loosely bound.", "°C": [200, 300, 400], "forward": {"rev-vdW-DF2_zero_point_change_to_the_top_eV": -0.05, "rev-vdW-DF2_prefactor_over_the_top_at_300_°C_per_s": "1.1e+13", "log10_rate_constant_per_s": {"rev-vdW-DF2": [7.6, 8.6, 9.3], "r²SCAN+rVV10": [8.1, 9.0, 9.6], "optB88-vdW": [7.9, 8.8, 9.5], "RPBE": [7.8, 8.7, 9.4], "range": [0.5, 0.4, 0.3], "range_without_RPBE": [0.5, 0.4, 0.3]}}, "backward": {"rev-vdW-DF2_zero_point_change_to_the_top_eV": -0.01, "rev-vdW-DF2_prefactor_over_the_top_at_300_°C_per_s": "3.3e+12", "log10_rate_constant_per_s": {"rev-vdW-DF2": [1.1, 3.1, 4.5], "r²SCAN+rVV10": [0.2, 2.3, 3.8], "optB88-vdW": [1.4, 3.3, 4.7], "RPBE": [0.3, 2.4, 3.9], "range": [1.2, 1.0, 0.9], "range_without_RPBE": [1.2, 1.0, 0.9]}}}, "in_rev-vdW-DF2": {"apart": {"CHCHCCO*": "C to 2 Rh (×2); C to 1 Rh (×2)", "CHCHC*": "C to 3 Rh; C to 1 Rh; C to 2 Rh", "CO*": "C to 2 Rh"}, "along_the_path": {"before": {"eV_against_the_top_on_the_structures_mesh": -0.53, "parting_C5–C6_Å": 1.47, "bonded": "C to 2 Rh (×2); C to 1 Rh (×2)"}, "top": {"eV_against_the_top_on_the_structures_mesh": 0.0, "parting_C5–C6_Å": 1.92, "bonded": "C to 2 Rh (×3); C to 1 Rh"}, "after": {"eV_against_the_top_on_the_structures_mesh": -1.05, "parting_C5–C6_Å": 3.12, "bonded": "C to 2 Rh (×2); C to 1 Rh; C to 4 Rh"}}, "at_the_top": {"bonds_to_the_slab_Å": {"C1–Rh(s)": [2.04, 2.08], "C3–Rh(s)": [2.48], "C5–Rh(s)": [1.9, 1.98], "C6–Rh(s)": [1.98, 2.35]}, "own_bonds_Å": {"C1–H2": 1.1, "C1–C3": 1.44, "C3–H4": 1.1, "C3–C5": 1.42, "C5–C6": 1.92, "C6–O7": 1.19}, "bader_charge_e": -0.61, "bader_charges_e": {"C1": -0.22, "H2": 0.06, "C3": -0.05, "H4": 0.08, "C5": -0.26, "C6": 0.84, "O7": -1.07}, "work_function_eV": {"clean": 5.37, "with_it": 5.34}, "d_band_centre_of_the_bonded_atoms_when_clean_eV": -1.69, "largest_move_of_a_slab_atom_Å": 0.19, "wavenumbers_cm-1": "454i 59 130 217 235 309 346 371 445 503 546 600 711 838 1002 1134 1155 1300 1738 2980 3020", "structure_Å": "C1 0.00 0.00 1.63; H2 -0.03 -0.80 2.38; C3 -0.46 1.30 2.04; H4 -1.08 1.41 2.94; C5 0.04 2.45 1.36; C6 -0.88 4.09 1.71; O7 -1.05 4.23 2.88; Rh(s) -1.37 -0.24 0.09; Rh(s) 1.33 -0.21 0.10; Rh(s) -1.49 2.48 0.11; Rh(s) 1.44 2.52 0.07; Rh(s) -1.30 5.15 0.09"}}, "run_times": ["a search for a fragment's poses with the learned potential PET-MAD (87 atoms): 1,001 s on 16 vCPUs (Intel Xeon).", "a search for a step's saddles with the learned potential PET-MAD (87 atoms): 756 s on 16 vCPUs (Intel Xeon).", "rev-vdW-DF2 search for a saddle and its ends in our DFT code, with the learned potential PET-MAD choosing the steps, 2 runs (87 atoms): 494 to 1,732 s each on 16 vCPUs (AMD EPYC, Intel Xeon).", "rev-vdW-DF2 relaxation of a slab in our DFT code (80 atoms): 67 s on 16 vCPUs (Intel Xeon).", "rev-vdW-DF2 single point on a slab in our DFT code, with a search for lower electronic states, 3 runs (80 to 87 atoms): 36 to 848 s each on 16 vCPUs (AMD EPYC, Intel Xeon).", "r²SCAN+rVV10 single point on a slab in our DFT code, with a search for lower electronic states, 2 runs (80 to 87 atoms): 157 to 261 s each on 16 vCPUs (AMD EPYC).", "optB88-vdW single point on a slab in our DFT code, with a search for lower electronic states, 2 runs (80 to 87 atoms): 129 to 143 s each on 16 vCPUs (Intel Xeon).", "RPBE single point on a slab in our DFT code, with a search for lower electronic states, 2 runs (80 to 87 atoms): 67 to 153 s each on 16 vCPUs (AMD EPYC, Intel Xeon).", "searches for saddles and their ends with a learned potential, and not DFT (87 atoms): 17 s on one shared H100.", "rev-vdW-DF2 force constants of an adsorbate by finite differences in our DFT code, 2 runs (87 atoms): 356 to 660 s each on 16 vCPUs (AMD EPYC)."]}